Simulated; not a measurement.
{"formula": "BaRuO3", "space_group": "P6_3/mmc", "property": "magnetic ordering temperature, exchange couplings and magnons", "method": {"name": "r²SCAN linear response, with a classical Monte Carlo", "program": "The DFT code and UppASD 6.0.2"}, "notes": ["These values belong to the calculated collinear order, which may well not be the real one, and another order would have others.", "The spins are turned slightly, with all the electrons free to relax, and the energy is mapped on E = −Σ J e·e over pairs of unit vectors, so a positive J favours parallel spins.", "The model leaves out anisotropy, which can hold a collinear order against a small gain.", "The Curie–Weiss temperature is much rougher than an ordering temperature, and can have the wrong sign where couplings compete.", "A coupling's neighbours are the number of such pairs that an atom of its first site has, on average.", "An element's sites are numbered as they come in the structure.", "The remaining notes are on the crystal's structure and ground state.", "Without a U, r²SCAN can turn an insulating oxide or halide with moments into a metal.", "r²SCAN can give a metal moments that are too large, or that the real one lacks, and can choose the wrong order."], "caution": "Some of these results are doubtful; see the notes after them.", "structure": {"cell": {"a": 5.748, "c": 9.54}, "sites": [["Ba", "2a", 0, 0, 0], ["Ba", "2c", "1/3", "2/3", 0.25], ["Ru", "4f", "1/3", "2/3", 0.6152], ["O", "6g", 0.5, 0, 0], ["O", "6h", 0.821, 0.642, 0.25]], "relaxed_in": "r²SCAN", "starting_structure": "a calculated one from the Materials Project"}, "values": {"neel_temperature_K": null, "mean_field_temperature_K": null, "curie_weiss_temperature_K": 117, "model_keeps_the_order": false, "magnon_bandwidth_meV": null, "mean_spins_with_what_they_induce_μB": {"Ru": 1.67}, "chief_couplings": [{"pair": "Ru–Ru", "distance_Å": 2.57, "neighbours": 1, "spins": "opposed", "J_meV": 80.1}, {"pair": "Ru–Ru", "distance_Å": 3.98, "neighbours": 3, "spins": "parallel", "J_meV": 11.5}, {"pair": "Ru–Ru", "distance_Å": 5.75, "neighbours": 6, "spins": "parallel", "J_meV": -1.7}, {"pair": "Ru–Ru", "distance_Å": 5.81, "neighbours": 6, "spins": "opposed", "J_meV": -18.5}, {"pair": "Ru–Ru", "distance_Å": 6.97, "neighbours": 1, "spins": "opposed", "J_meV": 12.9}, {"pair": "Ru–Ru", "distance_Å": 9.03, "neighbours": 6, "spins": "opposed", "J_meV": 3.4}]}, "measured": ["Measurements find no magnetic order (quoted by Dasari et al., arXiv:1511.01371, 2015)."], "ground_state": {"method": "r²SCAN", "program": "dft", "energy_above_hull_meV_per_atom": 0, "magnetic_order": "antiferromagnetic"}, "notes_on_the_results": {"notes": ["An oxide or a halide without a gap is often a false metal, whose couplings can be far from the real crystal's.", "In this calculation it is a metal. The moment on O1 (0.23 μB) counts as induced, and not as a spin. Induced moments are by Hirshfeld's partitioning.", "All of one atom's couplings add up to: Ru +28.6 meV. In such a sum each counts as positive where it favours this order. The model fades them out between 12 and 24 Å, and each sum is of the faded ones, though the chief couplings are given whole. In the model, parallel spins lie 0.79 meV per spin below this order, with the structure held.", "Cooled in UppASD, the model ends in another collinear order, 73 meV per spin below this order. That gain is 83.6% of the cooled state's energy. In that state the Ru–Ru pairs at 2.57 Å that are opposed in this order have a mean cosine of +1.00, and the Ru–Ru pairs at 3.98 Å that are parallel in this order have a mean cosine of −1.00.", "In a classical Monte Carlo (UppASD) the cooled state orders at 443 K, against 673 K in mean field. Since that state isn't the collinear order that was calculated, neither of its temperatures is given as a value. Couplings from small turns may not hold so far from the calculated order, so they suggest only that turning some spins would lower it.", "The response is on a k-mesh of 486 points, with a smearing of 0.1 eV.", "A metal's distant couplings converge slowly. In our test on 142 metals of up to 16 atoms, by the force theorem, a k-mesh 1.5 times as fine, with the couplings faded out by 36 Å, changed the mean-field temperature by a median 1%. It changed those stiffnesses and magnon speeds that we would give as values by a median 3%, and one in ten by over 14%, and it reversed the order's stability against small turns in 9 of the metals.", "The remaining notes are on the crystal's structure and ground state.", "The Ru ions lie on a symmetry axis and, by a rough count from the net moment, may have their d level partly filled, and no run started from a Jahn–Teller distortion that alternates from ion to ion. So r²SCAN could have missed a gap that needs such a distortion, or an order of the orbitals or charges.", "The ground state leaves out spin–orbit coupling, which is strong on Ru, and can change or remove the moments, and with them the order and any gap."]}, "run_times": {"this_property": ["r²SCAN single point (20 atoms, 75 k-points, spin-polarised, light settings): 29 s on 4 vCPUs (Intel Xeon).", "r²SCAN single point with exchange couplings (20 atoms, 486 k-points, spin-polarised): 11 min on 16 vCPUs (Intel Xeon).", "UppASD, classical Heisenberg Monte Carlo temperature scan with the model's ground state (4 spins and 1,668 couplings per cell, supercells of some thousands of spins): 8.4 min on 2 vCPUs (AMD EPYC).", "Together these used 3.3 vCPU-hours."]}}